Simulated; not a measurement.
{"formula": "CsZn4P3", "space_group": "P4/mmm", "property": "spin–orbit splittings at the band edges", "method": {"name": "r²SCAN with spin–orbit coupling", "program": "dft", "known_error": "In our tests on 11 semiconductors with no atom heavier than tellurium, r²SCAN's split-off energies were typically 5% under the measured ones (in Carrier and Wei, arXiv:cond-mat/0403409), while its gaps are usually too narrow, and its spin splittings have had only one test against measurement (Sakano et al., arXiv:1205.3005)."}, "notes": ["The bands, and so the gap, were made self-consistent with spin–orbit coupling, with no atom moved.", "The crystal has an inversion, which with time reversal keeps every level twofold, so no band's spins are split."], "caution": "The crystal's structure or ground state is in some doubt; see the notes after the results.", "structure": {"cell": {"a": 4.056, "c": 10.421}, "sites": [["Cs", "1a", 0, 0, 0], ["Zn", "4i", 0, 0.5, 0.3491], ["P", "1b", 0, 0, 0.5], ["P", "2h", 0.5, 0.5, 0.227]], "relaxed_in": "r²SCAN", "starting_structure": "a measured one from the Crystallography Open Database"}, "values": {"r²SCAN_gap_without_the_coupling_eV": 0.39, "r²SCAN_gap_with_the_coupling_eV": 0.37, "valence_top_at": "Γ", "conduction_bottom_at": "Γ", "valence_split_off_energy_eV": 0.052, "valence_spin_splitting_meV": 0, "valence_spin_splitting_coefficient_α_eV_Å": 0, "conduction_spin_splitting_meV": 0, "conduction_spin_splitting_coefficient_α_eV_Å": 0}, "ground_state": {"method": "r²SCAN", "program": "dft", "energy_above_hull_meV_per_atom": 0, "magnetic_order": "none"}, "notes_on_the_results": {"notes": ["Without the coupling, the valence edge at Γ has three levels within 78 meV. With it, the second pair of levels there lies 21 meV lower than the first, and the third 104 meV lower. That fits one threefold level which the crystal field has split, with a split-off energy of 52 meV, though the levels' orbitals weren't examined.", "Without the coupling, the conduction edge isn't a threefold level that lies clear of the other bands, so it gets no split-off energy.", "The remaining notes are on the crystal's structure and ground state.", "Learned potentials relaxed some other structures of this formula and put them higher, and DFT didn't calculate them, so one may still be lower.", "In r²SCAN, a gap as narrow as this crystal's is often half the real one, or less."]}, "run_times": {"this_property": ["r²SCAN+SOC single point with band energies (8 atoms, 100 k-points, with a search for the band edges over many further k-points): 8 s on 16 vCPUs (AMD EPYC)."]}}